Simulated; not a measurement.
{"formula": "NaTl2TmF6", "space_group": "C2/m", "property": "band gap", "method": {"name": "HSE06, without phonons or spin–orbit coupling, but for the values that name the coupling", "program": "our DFT code", "known_error": "In our tests on ten halides of Tl or Pb, HSE06 without spin–orbit coupling missed the measured gap by 0.3 eV on average, either way."}, "notes": ["Real 4f levels can lie within the gap, and absorb light below it.", "In our tests on five halides of Tl or Pb, HSE06's gap with the coupling was 0.4 to 1.0 eV narrower than the measured one.", "Coordinates of k are in the reciprocal axes of the conventional cell.", "The remaining notes are on the crystal's structure and ground state.", "Tm is calculated as trivalent, with its 4f electrons held in the core, so their moment and levels are left out. Its PAW file is pslibrary's, regenerated with an added f projector that was set by agreement with VASP.", "Tm's empty 4f level may really lie below the conduction band, and narrow the gap.", "The ground state's values with spin–orbit coupling are our DFT code's without it, plus the changes that VASP finds in r²SCAN, since our DFT code can't add it with our PAW files that hold 4f electrons in the core."], "caution": "The crystal's structure or ground state is in some doubt; see the notes after the results.", "values": {"band_gap_eV": 5.56, "gap_type": "direct", "valence_top_at": "zone-boundary point k = (1, 0, 0)", "conduction_bottom_at": "zone-boundary point k = (1, 0, 0)", "least_direct_gap_eV": 5.56, "band_gap_with_spin_orbit_eV": 5.37, "least_direct_gap_with_spin_orbit_eV": 5.37}, "structure": {"cell": {"a": 10.698, "b": 6.167, "c": 6.212, "beta": 125.47}, "sites": [["Na", "2a", 0, 0, 0], ["Tl", "4i", 0.2498, 0, 0.7454], ["Tm", "2d", 0, 0.5, 0.5], ["F", "4i", 0.2584, 0, 0.2114], ["F", "8j", 0.026, 0.2571, 0.2857]], "relaxed_in": "r²SCAN", "starting_structure": "a calculated one from the Alexandria database"}, "ground_state": {"method": "r²SCAN", "program": "our DFT code", "energy_above_hull_meV_per_atom": 20, "band_gap_eV": 4.83, "band_gap_with_spin_orbit_eV": 4.64, "magnetic_order_without_4f_moments": "none"}, "notes_on_the_results": {"notes": ["The gap with spin–orbit coupling is HSE06's, less the 0.19 eV that the coupling takes from the gap in VASP's r²SCAN on this structure. That is only an estimate, and may be too wide, since VASP's band edges weren't searched for. The least direct gap with it is estimated in the same way. The coupling can't be added in our DFT code, since our PAW files with 4f electrons in the core are only scalar-relativistic.", "The remaining notes are on the crystal's structure and ground state.", "The crystal's relaxation began in space group P2_1/c with 20 atoms in the primitive cell, and ended within 0.03 Å of the higher symmetry of space group C2/m.", "The ground state's band edges weren't searched for again with spin–orbit coupling, so its gap with that may be too wide."]}, "run_times": {"this_property": ["Our DFT code, HSE06 single point with band energies, 2 runs (10 atoms, 3×3×3 k-mesh): 19 s (bands at 1 k-point) and 37 s (bands at 5 k-points) on 16 vCPUs (Intel Xeon)."]}}